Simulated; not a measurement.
{"formula": "YPt5Al2", "space_group": "I4/mmm", "property": "phonon-limited electrical resistivity", "method": {"name": "Harmonic phonons and their coupling to the electrons by linear response in r²SCAN, without spin–orbit coupling, and then the Boltzmann equation, whose result our own script scales to the converged plasma energy", "program": "dft", "known_error": "In our tests it gave 0.35 to 1.6 times the measured resistivities of 37 compounds, and typically 0.85 times."}, "notes": ["The mesh of phonons stands for a supercell 11 Å wide. The electrons' smearing of 0.4 eV, with which the phonons were calculated, can hide a weak charge-density wave. For the sums over the Fermi surface, the phonons and their coupling were interpolated onto a much denser mesh.", "The resistivity that is given without an axis is the inverse of the conductivity's mean over directions, the mean free path is a mean too, and the plasma energy a root mean square.", "Spin–orbit coupling is left out, which may matter with Pt.", "In our tests on 20 superconductors, λ in r²SCAN was typically 1.5 times the value inferred from experiment."], "caution": "Some of these results are doubtful; see the notes after them.", "values": {"resistivity_300K_microohm_cm": 10, "resistivity_by_axis_300K_microohm_cm": {"a": 11, "c": 9.4}, "resistivity_rise_300K_percent_per_K": 0.36, "resistivity_77K_microohm_cm": 1.9, "resistivity_of_8nm_wire_along_best_of_three_axes_300K_microohm_cm": 37, "current_weighted_mean_free_path_300K_nm": 27, "drude_lifetime_300K_fs": 28, "electronic_thermal_conductivity_by_wiedemann_franz_300K_W_per_m_K": 71, "plasma_energy_eV": 4.1, "plasma_energy_by_axis_eV": {"a": 4.0, "c": 4.2}, "root_mean_square_fermi_speed_1e6_m_per_s": 0.72, "states_of_both_spins_at_fermi_level_per_eV_per_atom": 0.2, "electron_phonon_coupling_lambda": 0.16, "transport_electron_phonon_coupling": 0.15, "phonon_energy_below_which_half_of_the_transport_coupling_lies_meV": 12, "phonon_energy_below_which_half_of_the_resistivity_at_77K_lies_meV": 11}, "structure": {"cell": {"a": 4.092, "c": 15.086}, "sites": [["Y", "2a", 0, 0, 0], ["Pt", "2b", 0, 0, 0.5], ["Pt", "8g", 0, 0.5, 0.1443], ["Al", "4e", 0, 0, 0.2522]], "relaxed_in": "r²SCAN", "starting_structure": "a calculated one from the Materials Cloud three-dimensional crystals database, as copied in the data set Massive Atomic Diversity"}, "ground_state": {"method": "r²SCAN", "program": "dft", "energy_above_hull_meV_per_atom": 0, "magnetic_order": "none"}, "notes_on_the_results": {"notes": ["In μΩ cm, the resistivity is 1207 times the transport coupling, λ_tr, over the square of the plasma energy in eV, times 0.96 for how fully 300 K excites the phonons, and times 1.00 for the rest: the current favours the states that scatter least, and the bands change within kT of the Fermi level. The rise with temperature and the value at 77 K are by Ziman's formula, which at 77 K lay 10 to 80% above the full Boltzmann equation in our tests.", "The wire is a square one along a, the best of three directions at right angles, whose walls scatter every electron diffusely. Wires in other directions may differ: in our two tests on cubic metals, they gave up to 7% more in NiAl, and about twice as much in ReO₃.", "The mean free path isn't scaled to the converged plasma energy, and its convergence with the mesh for the Fermi surface wasn't checked. With an eighth of the points on the mesh for the Fermi surface, the resistivity comes out within 1%, and the wire's differs by under 1%. The full mesh's density of states is within 3% of the converged one. The phonons' own mesh wasn't refined. The phonons were calculated directly at none of the wavevectors that would double the primitive cell, so an instability there could be missed."]}, "run_times": {"this_property": ["r²SCAN single point, 2 runs (8 atoms): 5 s (64 k-points) and 9 s (800 k-points) on 4 vCPUs (AMD EPYC).", "r²SCAN relaxation (8 atoms, 400 k-points, 4 steps): 12 s on 4 vCPUs (AMD EPYC).", "r²SCAN DFPT electron–phonon coupling with its ground state, Boltzmann resistivity and Eliashberg equations (8 atoms, 243 k-points, 9-point q-mesh, 4,608-point fine k- and q-mesh): 21 min on 60 vCPUs (Intel Xeon).", "Together these used 21 vCPU-hours."]}}